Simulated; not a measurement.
{"formula": "SrAg5In7", "space_group": "Imm2", "property": "optical response and colour of a metal", "method": {"name": "r²SCAN", "program": "dft", "known_error": "In our tests on 21 metals, its reflectance near 633 nm missed the measured one by 4 percentage points in the median, but by 19 to 28 in copper, TiN and AuAl₂, and in an earlier test by 38 in VN."}, "notes": ["The spectrum is that of independent particles, without local fields or spin–orbit coupling. The free electrons' damping isn't calculated, but taken as 0.1 eV. The transitions between bands are smeared by 0.1 eV, and their lifetimes, which would smooth peaks and dips, are left out.", "A reflectance is a flat surface's at normal incidence, and the colour is that of its mirror reflection in daylight. They and ε are means over polarisations. The film is free-standing and has that mean ε, and the sunlight is AM1.5G. The sphere is far smaller than the wavelength, and a value for a range is a mean over photon energy.", "r²SCAN puts the filled d bands of Ag too high, so any transitions from them begin too low, in a true metal by some tenths of an eV.", "The lowest plasmon is taken as the first energy at which ε₁ rises through zero with an ε₂ under 2, or under 5 if that zero is sharp. The strongest peak of energy loss can lie far higher. Over 8 eV ε₁ often grazes zero, so the plasmon can be many eV wide, and another zero could have counted. Its energy hasn't been tested against measurement."], "values": {"unscreened_plasma_energy_of_free_electrons_eV": 4.83, "least_unscreened_plasma_energy_over_polarisations_eV": 4.76, "polarisation_of_plasmon_and_onset": "none, as they are those of the mean ε", "lowest_plasmon_eV": 10.14, "interband_onset_eV": null, "reflectance_percent": {"450 nm": 72, "550 nm": 74, "633 nm": 76, "650 nm": 76}, "permittivity_at_633_nm": {"ε1": -21, "ε2": 23}, "interband_ε2": {"0.5 eV": 116, "0.75 eV": 88, "1 eV": 69, "1.25 eV": 51, "1.5 eV": 43, "2 eV": 22, "3 eV": 10, "5 eV": 2.7}, "plasmonic_quality_−ε1/ε2_at_633_nm": 0.93, "colour_CIELAB": {"L*": 89, "a*": 0, "b*": 1, "C*": 1}, "sunlight_absorbed_by_an_opaque_piece_percent": 24, "daylight_through_a_10_nm_film_percent": 18, "width_of_hyperbolic_range_eV": 0.0, "absorption_of_a_small_sphere_in_water_um2_per_um3": {"400 to 700 nm": 11, "700 to 1350 nm": 2.5}, "mean_interband_ε2_from_800_to_2500_nm": 70}, "structure": {"cell": {"a": 5.868, "b": 9.97, "c": 9.882}, "sites": [["Sr", "2a", 0, 0, 0], ["Ag", "2b", 0, 0.5, 0.2777], ["Ag", "8e", 0.2482, 0.2483, 0.7487], ["In", "2a", 0, 0, 0.3505], ["In", "2a", 0, 0, 0.6534], ["In", "2b", 0, 0.5, 0.7282], ["In", "4d", 0, 0.2943, 0.4934], ["In", "4d", 0, 0.3471, 0.0083]], "relaxed_in": "r²SCAN", "starting_structure": "a calculated one from the Alexandria database"}, "ground_state": {"method": "r²SCAN", "program": "dft", "energy_above_hull_meV_per_atom": 10, "magnetic_order": "none"}, "notes_on_the_results": {"notes": ["The free electrons' plasma energy is 4.83 eV (4.9 along a, 4.8 along b and 4.8 along c). With the transitions between bands, the lowest plasmon lies at 10.14 eV, where the mean ε₁ rises through zero and ε₂, with the free electrons' part, is 0.94.", "The mean ε₂ of the transitions between bands is already over 1 at 0.3 eV, the lowest energy that is looked at, so no onset is given. A clear window, in which it stays under 1 just above the plasmon, is looked for only where the plasmon lies under 5 eV.", "At 633 nm, depending on the polarisation, it reflects 77% along a, 75% along b and 74% along c, a contrast of 3 points.", "The absorption of a small sphere of it in water has no strong, clear peak between 0.5 and 5 eV, but rises to 190 μm² per μm³ by 5 eV. The sphere's plasmon needs ε₁ near −3.5 and a small ε₂."]}, "run_times": {"this_property": ["r²SCAN single point with independent-particle optics (13 atoms, 256 k-points, 128-point k-mesh for the optics, 187 bands, k·p interpolation between the k-points): 4.5 min on 4 vCPUs (AMD EPYC)."]}}